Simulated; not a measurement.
{"formula": "CaSb3F15", "space_group": "P2_12_12_1", "property": "band gap", "method": {"name": "HSE06, without phonons or spin–orbit coupling, but for the values that name the coupling", "program": "dft"}, "notes": ["HSE06's band edges were sought on its k-mesh, at points where the ground state's bands lie at or near their edges, and where its own levels pointed to a narrower gap. So a place that symmetry doesn't fix is usually taken from those bands, and is only rough.", "The change that spin–orbit coupling makes to the gap is from HSE06 made self-consistent with it.", "Coordinates of k are in the reciprocal axes of the conventional cell."], "structure": {"cell": {"a": 10.663, "b": 10.263, "c": 11.382}, "sites": [["Ca", "4a", 0.1147, 0.2502, 0.3865], ["Sb", "4a", 0.0084, 0.7171, 0.7599], ["Sb", "4a", 0.1916, 0.009, 0.1039], ["Sb", "4a", 0.1933, 0.4928, 0.0999], ["F", "4a", 0.0328, 0.5464, 0.8209], ["F", "4a", 0.0401, 0.5875, 0.0847], ["F", "4a", 0.0693, 0.874, 0.1228], ["F", "4a", 0.0438, 0.2723, 0.5818], ["F", "4a", 0.0932, 0.0773, 0.9829], ["F", "4a", 0.105, 0.1128, 0.2177], ["F", "4a", 0.1255, 0.3994, 0.2306], ["F", "4a", 0.133, 0.3641, 0.9996], ["F", "4a", 0.1517, 0.5969, 0.6154], ["F", "4a", 0.1837, 0.8647, 0.5844], ["F", "4a", 0.1772, 0.7654, 0.8109], ["F", "4a", 0.2237, 0.0998, 0.4934], ["F", "4a", 0.2362, 0.4135, 0.4708], ["F", "4a", 0.219, 0.0726, 0.7269], ["F", "4a", 0.2516, 0.3774, 0.7037]], "relaxed_in": "r²SCAN", "starting_structure": "a guess, made by putting other elements into another crystal's structure, and relaxing or resizing it with learned potentials"}, "values": {"band_gap_eV": 5.85, "gap_type": "indirect, but nearly direct", "valence_top_at": "Γ", "conduction_bottom_at": "near k = (0.33, 0, 0)", "least_direct_gap_eV": 5.86, "least_direct_gap_at": "near k = (0.24, 0, 0)", "band_gap_with_spin_orbit_eV": 5.84, "least_direct_gap_with_spin_orbit_eV": 5.85}, "ground_state": {"method": "r²SCAN", "program": "dft", "energy_above_hull_meV_per_atom": 0, "band_gap_eV": 4.96, "band_gap_with_spin_orbit_eV": 4.96, "magnetic_order": "none"}, "notes_on_the_results": {"notes": ["At their nearest, the two edges' k-points lie 0.20 Å⁻¹ apart."], "on_the_method": {"known_error": "In our tests on ten ionic halides to which it gave 4 to 6 eV, HSE06 was 1.1 to 2.6 eV narrower than the measured band gap."}}, "run_times": {"this_property": ["HSE06 single point with band energies, 2 runs (76 atoms, 4 k-points): 63 s (bands at 2 k-points) and 1.8 min (bands at 6 k-points) on 32 vCPUs (Intel Xeon).", "HSE06+SOC single point with band energies (76 atoms, 4 k-points, bands at 2 k-points): 16 min on 32 vCPUs (Intel Xeon).", "Together these used 10 vCPU-hours."]}}